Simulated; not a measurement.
{"film": "amorphous In–Zn oxide (In:Zn = 1:2)", "defect": "one added H", "method": "Plane-wave PAW DFT in VASP 6.6.1, with the potentials In_d, Ga_d_GW, Zn, O and H, at 450 eV, in a periodic amorphous cell of about 72 metal atoms, made self-consistent at the one k-point (¼, ¼, ¼). Each run begins with a rough one in PBEsol, which in a charged cell gives a BRMIX warning, as it starts from neutral atoms. Every run is a single point at a structure that r²SCAN relaxed in our DFT code, in a cell that a learned potential had quenched. A defect's structure is a minimum from a search about one site. It needn't be the lowest there, nor its charge the stable one. The cell has one defect for about 100 O, and a uniform background cancels any charge. Its O are matched to the perfect film's by the least movement, which also names any vacant site, and a distance from the defect is from the nearest of that site and its H. r²SCAN and LAK are meta-GGAs, and HSE06 is a screened hybrid. A quadrupole coupling, as NMR sees it, is C_Q = eQV_zz/h, where V_zz is the largest principal value in size of the electric field gradient at the nucleus, with the atoms at rest and no spin. η is that tensor's asymmetry, from 0 to 1, and near 1 the sign of C_Q means little. Q is 2.85783 for ²H, −25.58 for ¹⁷O, 772 for ¹¹⁵In, 107 for ⁷¹Ga and 122 for ⁶⁷Zn, in mb (Pyykkö, Mol. Phys. 116, 1328, 2018), the last good to 8%. The cores are frozen, so their polarisation is left out. The atoms described are any H, any hydroxyl's O, the nearest metal to any H on metal and, where electrons are trapped, the nearby metal or pair of metals whose spheres gain most s electrons in r²SCAN. Beside an H, those must also match the metals that hold the electrons in our DFT code. If that leaves no O or no metal, the most changed one is added, which is that within 4 Å whose 1s level the defect moves most, up or down. In, Ga and Zn count as bonded to O within 2.65, 2.35 and 2.5 Å, and to H within 2.45, 2.2 and 2.25, and H to O within 1.3.", "film's_making": "The film is modelled by 7 cubic, periodic and stoichiometric cells of 156 atoms, with no surface and no hydrogen of their own. A learned potential cooled each from a melt, at 10 K/ps from 1,900 to 700 K, at no pressure. 1 more of this film's cells was dropped for beginning to crystallise. r²SCAN relaxed the cells to zero pressure, though a cube keeps a shear stress of about 1 GPa, and aged them: it put a vacancy (neutral, and +2) or a proton at each O, or a hydride beside each metal atom, relaxed, undid that and relaxed again, and kept any form that was over 0.04 eV lower with no O–O or metal–metal bond. A wider search can still find lower ones. A sputtered or ALD film isn't made so, and its structure may differ.", "known_errors": "Against PySCF's r²SCAN with all electrons in 11 small molecules, the gradients at In, Ga and Zn were on average 10 to 12% too small with the usual potentials, and 2 to 4% with semicore ones, which free the next s and p shells. With either they were about 4% too small at O, and 3% too large at H. In four cells of amorphous InGaZnO₄, semicore potentials raised In's by 10%, Ga's by 9% and Zn's by 4%. No value here is corrected for that. In five defects' cells with the usual potentials, a cutoff of 600 eV or four k-points moved an element's in r²SCAN by under 1% on average. No larger cell was tried, and no second code has repeated a film.", "lab_check": "Against seven measured couplings of Zn, Ga and O in crystalline oxides and hydroxides, r²SCAN's median miss was 20%, which misses our bar of 15%, LAK's 20% and HSE06's 18%. r²SCAN's were 20 to 26% too small at three Ga, 43% at the one Zn, and up to 17% too large at three O. With semicore potentials, which we tried afterwards, its median miss was 18%. We found none at In or H, or in a film.", "series": "Quadrupole couplings: added H atoms in amorphous In–Zn oxide (In:Zn = 1:2)", "cell": {"name": "cell 4, site 88", "atoms_with_no_defect": "In24 Zn48 O84", "side_Å": 12.48, "film's_density_g/cm³": 6.17}, "charge": "+1", "hydrogen_is": "a hydroxyl", "atoms_within_4_Å_of_the_defect_or_described_below,_by_their_numbers_in_this_cell,_xyz_in_Å": "H 156: 0.00 0.00 0.00; O 132: 0.19 -0.61 0.73; O 76: -0.20 1.10 -1.58; Zn 37: 0.58 -0.81 -2.12; Zn 62: -2.03 1.13 -0.92; O 143: 2.21 -0.06 -1.18; In 10: 2.40 -0.56 0.98; In 6: -1.85 -0.93 1.66; In 18: 1.76 1.99 -0.68; O 123: 0.49 2.64 0.88; O 145: -2.83 -0.49 -0.20; Zn 61: 0.54 -2.85 0.37; O 127: -1.10 -1.73 -2.43; O 128: -1.46 -2.77 0.77; Zn 66: -2.25 -2.20 -0.93; Zn 30: -1.14 2.33 2.02; O 88: -1.46 0.71 2.94; O 90: -2.32 2.54 0.46; O 152: 1.14 -3.00 -1.47; O 135: 3.09 1.49 1.01; O 110: 1.83 -0.03 3.10; Zn 45: -0.78 3.60 -0.46; O 114: 2.28 -2.58 1.42", "nuclei": [{"nucleus": "²H of atom 156", "is": "a hydroxyl's H", "neighbours_(and_how_many_O_each_metal_has)": "nearest O at 0.973 and 1.93 Å; its O has In at 2.22 Å (6 O), In at 2.26 Å (6 O), Zn at 2.29 Å (5 O)", "C_Q_MHz": {"r²SCAN": 0.27, "LAK": 0.269, "HSE06": 0.272}, "η": {"r²SCAN": 0.07, "LAK": 0.07, "HSE06": 0.06}}, {"nucleus": "¹⁷O of atom 132", "is": "a hydroxyl's O", "neighbours_(and_how_many_O_each_metal_has)": "In at 2.22 Å (6 O), In at 2.26 Å (6 O), Zn at 2.29 Å (5 O); H at 0.973 Å", "from_the_defect_Å": 0.97, "in_the_perfect_film": "Zn at 2.03 Å (5 O), In at 2.14 Å (6 O), Zn at 2.15 Å (4 O), In at 2.19 Å (5 O)", "moved_from_there_Å": 0.29, "in_the_perfect_film_in_r²SCAN": {"C_Q_MHz": -2.48, "η": 0.45}, "C_Q_MHz": {"r²SCAN": -6.17, "LAK": -6.5, "HSE06": -6.17}, "η": {"r²SCAN": 0.76, "LAK": 0.66, "HSE06": 0.8}}, {"nucleus": "⁶⁷Zn of atom 61", "is": "the most changed metal within 4 Å", "neighbours": "O at 1.94, 2.02, 2.03, 2.06 and 2.29 Å; nearest metal Zn at 2.97 Å", "from_the_defect_Å": 2.92, "in_the_perfect_film": "O at 1.95, 2.00, 2.03, 2.10 and 2.18 Å; nearest metal Zn at 2.93 Å", "moved_from_there_Å": 0.07, "in_the_perfect_film_in_r²SCAN": {"C_Q_MHz": 17.5, "η": 0.54}, "C_Q_MHz": {"r²SCAN": -12.6, "LAK": -12.9, "HSE06": -12.9}, "η": {"r²SCAN": 0.97, "LAK": 0.98, "HSE06": 0.97}}], "other_atoms_within_4_Å": {"columns": "the atom (and its neighbours), its distance from the defect in Å, C_Q in MHz in the perfect film in r²SCAN, the same here in r²SCAN, LAK and HSE06, and η here in r²SCAN", "rows": ["O 76 (In2Zn2) 1.93 2.08 2.08 2.00 2.16 0.36", "Zn 37 (5 O, was 4 O) 2.34 -26.2 -23.5 -24.0 -24.3 0.70", "Zn 62 (4 O) 2.50 -14.1 -10.7 -11.0 -11.1 0.65", "O 143 (In2Zn2) 2.51 -2.38 -2.51 -2.36 -2.65 0.73", "In 10 (6 O) 2.65 -154 -206 -206 -218 0.49", "In 6 (6 O, was 5 O) 2.66 301 286 282 298 0.61", "In 18 (5 O) 2.75 -149 -164 -164 -175 0.92", "O 123 (In2Zn2) 2.83 -3.95 -3.98 -3.77 -4.18 0.34", "O 145 (InZn3) 2.88 2.88 2.42 2.30 2.54 0.66", "O 127 (InZn3) 3.18 -1.40 -0.96 -0.95 -1.04 0.67", "O 128 (InZn3) 3.23 2.23 1.67 1.47 1.81 0.66", "Zn 66 (4 O) 3.28 18.9 17.8 18.0 18.0 0.86", "Zn 30 (4 O) 3.29 -18.3 -18.0 -18.2 -18.5 0.92", "O 88 (In2Zn) 3.36 2.66 2.82 2.60 2.99 0.31", "O 90 (InZn3) 3.47 2.25 2.49 2.39 2.58 0.92", "O 152 (In2Zn2, was In2Zn) 3.53 3.03 -2.59 -2.43 -2.71 0.86", "O 135 (In3Zn) 3.57 2.05 -1.79 -1.71 -1.84 0.94", "O 110 (In2Zn2) 3.60 -3.27 -3.62 -3.41 -3.85 0.89", "Zn 45 (5 O) 3.71 -16.8 -15.5 -15.8 -16.2 0.04", "O 114 (In2Zn2) 3.72 4.92 4.93 4.54 5.20 0.08"]}, "run_times": ["r²SCAN ground state, with core levels and field gradients, in VASP, 2 runs (156 to 157 atoms): 488 to 675 s each on 16 vCPUs (AMD EPYC, Intel Xeon).", "LAK ground state, with core levels and field gradients, in VASP (157 atoms): 768 s on 16 vCPUs (AMD EPYC).", "HSE06 ground state, with core levels and field gradients, in VASP (157 atoms): 2,534 s on 16 vCPUs (Intel Xeon)."]}